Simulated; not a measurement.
{"formula": "SrZn2Al", "space_group": "Pnma", "property": "Bader charges", "method": {"name": "r²SCAN, with Bader's analysis of the density", "program": "our DFT code", "known_error": "In our tests on over 100 crystals, our DFT code's and VASP's mean charges of an element differed by 0.01 e in the median, and by about 0.3 e at most, in perchlorates, where our DFT code's match a calculation with all the electrons."}, "notes": ["Sites are numbered by element in the order of the structure's list, and are given only where an element's atoms differ by 0.05 e or more.", "A Bader charge is not an oxidation state: in a salt it's usually smaller, and in an alloy it also counts how the atoms share the space.", "Our own script averages the atoms' charges, and gives any maximum of the density on a bond between two like atoms of a non-metal or metalloid to those atoms.", "Electrons between the atoms, as in an electride, count as an atom's unless the density has a maximum there."], "values": {"mean_charges_e": {"Sr": 1.33, "Zn": -0.77, "Al": 0.21}, "charges_of_unlike_sites_e": {"Zn1": -0.48, "Zn2": -1.06}, "mean_basin_volumes_Å3": {"Sr": 21.1, "Zn": 22.9, "Al": 22.3}}, "structure": {"cell": {"a": 7.279, "b": 4.182, "c": 11.714}, "sites": [["Sr", "4c", 0.2435, 0.25, 0.2015], ["Zn", "4c", 0.0659, 0.25, 0.9245], ["Zn", "4c", 0.2545, 0.25, 0.4826], ["Al", "4c", 0.4342, 0.25, 0.9234]], "relaxed_in": "r²SCAN", "starting_structure": "a calculated one from the Alexandria database"}, "ground_state": {"method": "r²SCAN", "program": "our DFT code", "energy_above_hull_meV_per_atom": 41, "magnetic_order": "none"}, "run_times": {"this_property": ["Our DFT code, r²SCAN single point with Bader charges (16 atoms, 240 k-points): 24 s on 16 vCPUs (AMD EPYC)."]}}